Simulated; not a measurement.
{"formula": "CsBi2CuS4", "space_group": "Cmc2_1", "property": "phonon spectrum", "method": {"name": "harmonic phonons by finite displacements in r²SCAN+rVV10", "program": "The DFT code for the forces and phonopy 4.13 for the interpolation, with our own scripts for the force constants and sums", "known_error": "In our tests of r²SCAN on insulators without moments, the highest optical frequency at Γ, without any longitudinal shift, was typically 1.3% from the measured one (91 crystals) and the entropy at 298 K 1.2% (62), with nine in ten within about 6 and 4%, but one soft polar mode was 30% too low."}, "notes": ["The force constants are from frozen waves at 6 distinct wavevectors, on a superlattice that is at least 8 Å across.", "The LO–TO splitting is from Born charges and ε∞ found by perturbation theory with r²SCAN.", "The optical frequencies at Γ are without the shift of the longitudinal modes.", "On a superlattice under 10 Å across the displacements may be off by 5% or more, since it has few of the long waves on which they rest.", "The sums over the modes are given whether or not the crystal survives to each temperature, and leave out anharmonicity and thermal expansion.", "An instability between the calculated wavevectors could be missed, as could a weak one to a uniform strain.", "The Debye temperature is that of a Debye spectrum with the same mean frequency, and can lie far from the usual one, which rests on the sound waves.", "The dispersion's lines are in the reciprocal axes of the conventional cell, and run from Γ up to the wave that doubles the primitive cell. A point with * is interpolated, which is least sure for the lowest branches, and can make a real mode imaginary. At ζ = 0 the longitudinal modes have their shift for that direction. On a superlattice under 10 Å across, a low mode with * can be off by half or more, as one was in our test of HfVGe.", "Wavevectors q are in the reciprocal axes of the conventional cell. After ≡ comes the shortest equivalent one.", "The vibrations are calculated without spin–orbit coupling, which can shift them with such heavy atoms.", "The remaining notes are on the crystal's structure and ground state.", "The ground state's two gaps alone don't show whether spin–orbit coupling has inverted the bands.", "r²SCAN+rVV10 puts Cu's and Ag's filled d levels too high, so such a compound's gap is typically 0.6 to 1.1 eV too narrow, and can close.", "With spin–orbit coupling a gap in r²SCAN+rVV10 is usually too narrow, unless the bands are inverted, so it needn't be nearer the real one than the gap without."], "structure": {"cell": {"a": 4.054, "b": 14.155, "c": 14.423}, "sites": [["Cs", "4a", 0, 0.1038, 0], ["Bi", "4a", 0, 0.3591, 0.1984], ["Bi", "4a", 0, 0.3718, 0.8102], ["Cu", "4a", 0, 0.1603, 0.5063], ["S", "4a", 0, 0.0033, 0.7575], ["S", "4a", 0, 0.2568, 0.6395], ["S", "4a", 0, 0.258, 0.3571], ["S", "4a", 0, 0.4099, 0.9932]], "relaxed_in": "r²SCAN+rVV10", "starting_structure": "a measured one from the Crystallography Open Database"}, "values": {"has_imaginary_modes": false, "highest_frequency_cm-1": 317, "optical_frequencies_at_gamma_cm-1": [23, 26, 36, 43, 46, 49, 50, 51, 60, 61, 66, 67, 68, 70, 70, 75, 79, 83, 86, 86, 86, 97, 100, 109, 110, 118, 157, 171, 188, 190, 200, 210, 217, 218, 229, 232, 232, 240, 253, 254, 265, 268, 271, 303, 306], "highest_longitudinal_frequency_at_gamma_cm-1": 308, "frequencies_at_zone_boundary_cm-1": {"q = (0, 0, 1/2)": [18, 18, 18, 18, 36, 36, 39, 39, 49, 49, 52, 52, 65, 65, 68, 68, 71, 71, 82, 82, 83, 83, 88, 88, 100, 100, 111, 111, 149, 149, 189, 189, 201, 201, 218, 218, 232, 232, 236, 236, 247, 247, 262, 262, 271, 271, 304, 304], "q = (1/2, 1/2, 0)": [23, 25, 45, 48, 49, 52, 53, 55, 58, 62, 65, 67, 69, 70, 75, 76, 83, 86, 87, 89, 95, 97, 106, 110, 116, 117, 122, 122, 150, 159, 172, 184, 200, 203, 209, 211, 220, 224, 229, 230, 239, 241, 245, 250, 256, 262, 317, 317], "q = (1/2, 1/2, 1/2)": [24, 24, 48, 48, 49, 49, 53, 53, 62, 62, 66, 66, 69, 69, 76, 76, 84, 84, 87, 87, 97, 97, 108, 108, 118, 118, 122, 122, 153, 153, 181, 181, 202, 202, 211, 211, 221, 221, 229, 229, 239, 239, 247, 247, 260, 260, 317, 317], "q = (1, 0, 0) ≡ (0, 1, 0)": [24, 26, 27, 36, 39, 41, 41, 42, 49, 50, 50, 53, 54, 67, 70, 72, 75, 76, 77, 84, 89, 93, 93, 97, 98, 102, 103, 108, 124, 177, 180, 182, 195, 200, 216, 220, 222, 230, 232, 232, 255, 258, 260, 265, 270, 274, 303, 306], "q = (1, 0, 1/2) ≡ (0, 1, 1/2)": [26, 26, 31, 31, 40, 40, 44, 44, 48, 48, 51, 51, 64, 64, 71, 71, 74, 74, 82, 82, 91, 91, 95, 95, 95, 95, 106, 106, 162, 162, 181, 181, 196, 196, 220, 220, 221, 221, 233, 233, 257, 257, 264, 264, 272, 272, 304, 304]}, "dispersion_cm-1": {"(ζ, 0, 0)": {"ζ = 0": [0, 0, 0, 23, 26, 43, 46, 48, 50, 51, 55, 60, 61, 66, 67, 70, 70, 73, 75, 79, 83, 86, 86, 97, 100, 109, 110, 118, 157, 171, 186, 190, 200, 210, 216, 217, 229, 232, 232, 239, 240, 253, 254, 265, 268, 271, 306, 308], "ζ = 1/2*": [26, 28, 47, 48, 49, 50, 52, 52, 62, 62, 63, 67, 72, 72, 74, 74, 82, 87, 87, 89, 95, 96, 107, 108, 117, 118, 122, 124, 146, 156, 172, 185, 200, 205, 209, 216, 219, 221, 228, 228, 239, 241, 244, 250, 258, 262, 317, 317], "ζ = 1": [24, 26, 27, 36, 39, 41, 41, 42, 49, 50, 50, 53, 54, 67, 70, 72, 75, 76, 77, 84, 89, 93, 93, 97, 98, 102, 103, 108, 124, 177, 180, 182, 195, 200, 216, 220, 222, 230, 232, 232, 255, 258, 260, 265, 270, 274, 303, 306]}, "(0, ζ, 0)": {"ζ = 0": [0, 0, 0, 23, 26, 36, 43, 46, 49, 51, 51, 60, 62, 66, 67, 67, 70, 70, 75, 79, 83, 86, 86, 88, 97, 106, 110, 114, 118, 171, 188, 190, 200, 209, 217, 218, 226, 232, 232, 240, 247, 253, 259, 265, 268, 271, 303, 306], "ζ = 1/2*": [17, 20, 24, 35, 36, 40, 40, 44, 45, 52, 52, 54, 58, 63, 67, 68, 73, 74, 81, 81, 86, 89, 90, 93, 102, 103, 105, 109, 121, 176, 185, 187, 199, 204, 218, 219, 221, 224, 233, 236, 254, 255, 260, 265, 269, 273, 303, 306], "ζ = 1": [24, 26, 27, 36, 39, 41, 41, 42, 49, 50, 50, 53, 54, 67, 70, 72, 75, 76, 77, 84, 89, 93, 93, 97, 98, 102, 103, 108, 124, 177, 180, 182, 195, 200, 216, 220, 222, 230, 232, 232, 255, 258, 260, 265, 270, 274, 303, 306]}, "(0, 0, ζ)": {"ζ = 0": [0, 0, 0, 23, 28, 36, 43, 49, 50, 51, 51, 61, 65, 66, 67, 67, 70, 75, 75, 79, 83, 86, 86, 87, 100, 101, 109, 112, 143, 157, 188, 190, 194, 210, 217, 218, 229, 232, 232, 240, 242, 253, 254, 265, 268, 274, 303, 306], "ζ = 1/4*": [9, 10, 18, 22, 26, 36, 42, 47, 49, 50, 51, 57, 63, 66, 68, 69, 70, 74, 78, 81, 83, 85, 87, 87, 100, 101, 110, 111, 145, 154, 189, 190, 196, 207, 217, 218, 230, 232, 234, 238, 244, 251, 256, 266, 267, 273, 304, 305], "ζ = 1/2": [18, 18, 18, 18, 36, 36, 39, 39, 49, 49, 52, 52, 65, 65, 68, 68, 71, 71, 82, 82, 83, 83, 88, 88, 100, 100, 111, 111, 149, 149, 189, 189, 201, 201, 218, 218, 232, 232, 236, 236, 247, 247, 262, 262, 271, 271, 304, 304]}}, "density_of_states": {"bin_width_cm-1": 20, "percent_of_modes": [0, 6, 14, 14, 13, 7, 2, 3, 3, 6, 9, 7, 7, 4, 0, 4]}, "mean_frequency_cm-1": 138, "mean_frequency_by_element_cm-1": {"Cs": 66, "Bi": 72, "Cu": 108, "S": 196}, "debye_temperature_of_the_mean_frequency_K": 264, "widest_gap_cm-1": 28, "branch_groups": [{"branches": 46, "range_cm-1": [0, 275], "kinetic_energy_percent": {"S": 48, "Bi": 26, "Cs": 13, "Cu": 12}}, {"branches": 2, "range_cm-1": [303, 317], "kinetic_energy_percent": {"S": 86, "Cu": 14}}], "zero_point_energy_meV_per_atom": 25.6, "vibrational_free_energy_meV_per_atom": {"50 K": 24, "100 K": 18, "200 K": -9, "298 K": -46, "600 K": -203, "1000 K": -472}, "vibrational_entropy_J_per_K_mol_atoms": {"50 K": 7.6, "100 K": 17.6, "200 K": 31.7, "298 K": 41.0, "600 K": 58.0, "1000 K": 70.6}, "isochoric_heat_capacity_J_per_K_mol_atoms": {"50 K": 10.9, "100 K": 17.8, "200 K": 22.5, "298 K": 23.8, "600 K": 24.6, "1000 K": 24.8}, "isochoric_specific_heat_at_298_K_J_per_g_K": 0.256, "mean_on_site_force_constant_N_per_m": {"Cs": 39, "Bi": 87, "Cu": 59, "S": 81}, "rms_displacement_along_one_axis_at_298_K_Å": {"Cs": 0.134, "Bi": 0.123, "Cu": 0.141, "S": 0.122}, "rms_displacement_along_one_axis_at_0_K_Å": {"Cs": 0.046, "Bi": 0.038, "Cu": 0.056, "S": 0.058}, "rms_displacement_by_axis_at_298_K_Å": {"Cs": {"a": 0.117, "b": 0.122, "c": 0.158}, "Bi": {"a": 0.116, "b": 0.131, "c": 0.121}, "Cu": {"a": 0.12, "b": 0.147, "c": 0.152}, "S": {"a": 0.109, "b": 0.119, "c": 0.137}}}, "ground_state": {"method": "r²SCAN+rVV10", "program": "dft", "energy_above_hull_meV_per_atom": 3, "magnetic_order": "none"}, "notes_on_the_results": {"notes": ["The zone's boundary is listed only where a wave doubles the cell. The softest mode there has 61% of its kinetic energy on Bi, 17% on S and 15% on Cs, and moves the atoms mostly along b."]}, "run_times": {"this_property": ["r²SCAN+rVV10 single point, 130 runs: from 23 s (16 atoms, 128 k-points) to 2.5 min (32 atoms, 64 k-points) on 16 vCPUs, summing to 2.7 h.", "r²SCAN DFPT permittivity and Born charges with their ground state (16 atoms, 96 k-points, 324-point k-mesh for the density and further k-points of its own for the field's response): 6.5 min on 16 vCPUs (Intel Xeon).", "phonopy, phonon spectrum and thermal properties from given force constants (16 atoms): 4 s on 4 vCPUs (AMD EPYC).", "phonopy, phonon density of states from given force constants (16 atoms): 2 s on 4 vCPUs (AMD EPYC).", "phonopy, phonon dispersion from given force constants (16 atoms): 1 s on 4 vCPUs (AMD EPYC).", "Together these used 45 vCPU-hours."]}}